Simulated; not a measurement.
{"formula": "La2MgAu4Zn3", "space_group": "P-4m2", "property": "plasma frequency and Fermi velocity", "method": {"name": "r²SCAN", "program": "The DFT code and BoltzTraP2 26.3.1", "known_error": "In our tests on 28 metals, its plasma frequencies missed the measured ones by 13% in the median and were mostly too high, most of all in the magnets Fe and FeSn, at 1.7 and 2.6 times the measured."}, "notes": ["BoltzTraP2 interpolated the bands from 616 irreducible k-points. The sums over the Fermi surface are at 300 K, without spin–orbit coupling. The plasma frequency is Drude's, unscreened. All electrons are taken to have one mean free path λ, which isn't calculated. Correlations that make electrons heavier are left out."], "structure": {"cell": {"a": 4.359, "c": 11.167}, "sites": [["La", "2g", 0, 0.5, 0.2629], ["Mg", "1a", 0, 0, 0], ["Au", "1c", 0.5, 0.5, 0.5], ["Au", "1d", 0, 0, 0.5], ["Au", "2g", 0, 0.5, 0.8569], ["Zn", "1b", 0.5, 0.5, 0], ["Zn", "2g", 0, 0.5, 0.6272]], "relaxed_in": "r²SCAN", "starting_structure": "a calculated one from the Alexandria database"}, "values": {"plasma_frequency_eV": 4.71, "rms_fermi_velocity_1e5_m_per_s": 5.23, "resistivity_times_mean_free_path_1e-16_ohm_m2": 12.3, "lowest_plasma_frequency_eV": 3.79, "highest_plasma_frequency_eV": 5.11, "resistivity_times_mean_free_path_along_best_axis_1e-16_ohm_m2": 10.3, "resistivity_times_mean_free_path_along_worst_axis_1e-16_ohm_m2": 20.2}, "ground_state": {"method": "r²SCAN", "program": "dft", "energy_above_hull_meV_per_atom": 39, "magnetic_order": "none"}, "notes_on_the_results": {"notes": ["The plasma frequency is 5.11 eV in the ab plane and 3.79 along c, with a root mean square of 4.71. On their own k-mesh, these sums have 0.66 states per eV and atom at the Fermi level.", "The resistivity times λ is 10.3 × 10⁻¹⁶ Ω m² in the ab plane and 20.2 along c, with a harmonic mean of 12.3."]}, "run_times": {"this_property": ["r²SCAN single point with band energies (10 atoms, 200 k-points, bands at 50 k-points): 21 s on 4 vCPUs (AMD EPYC).", "r²SCAN single point with band energies, 6 runs (10 atoms, 200 k-points): from 18 s (bands at 105 k-points) to 70 s (bands at 320 k-points) on 16 vCPUs, summing to 4.2 min.", "BoltzTraP2, band interpolation and Boltzmann transport, 4 runs (10 atoms): from 6 s (9 bands, 50 irreducible k-points) to 11 s (10 bands, 616 irreducible k-points) on 4 vCPUs (AMD EPYC), summing to 33 s.", "Together these used 71 vCPU-minutes."]}}